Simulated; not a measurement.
{"formula": "SiP2O7", "space_group": "Pa-3", "property": "the optical frequencies, with the atoms that move in each", "method": {"name": "lattice dynamics at Γ, starting from the crystal as relaxed in r²SCAN0", "program": "our DFT code", "run_in": "r²SCAN0", "as_run": ["Our DFT code calculated the vibrations at Γ by perturbation theory in r²SCAN0, for the relaxed crystal."], "in_general": "The harmonic frequencies at the zone centre of the primitive cell are calculated in the ground state's own method and magnetic order, for a metal or an insulator. They leave out the longitudinal shift, anharmonicity and the rest of the zone, so they can't show that a crystal is stable. Against 15 or more crystals' measurements, r²SCAN's and HSE06's highest frequency was typically 2 or 3% off, more if soft. Our DFT code gives the force constants, or VASP the forces on displaced atoms, from which our own scripts take them. The scripts impose the crystal's symmetry and the acoustic sum rule, and find the modes.", "caveats": ["This is the small average cell, with straight P–O–P links. The real cubic crystal has a cell 27 times as large, in which most are bent."]}, "notes": ["Our DFT code calculated the vibrations at Γ by perturbation theory in r²SCAN0, for the relaxed crystal."], "structure": {"cell": {"a": 7.625}, "sites": [["Si", "4a", 0, 0, 0], ["P", "8c", 0.381, 0.381, 0.381], ["O", "4b", 0.5, 0.5, 0.5], ["O", "24d", 0.061, 0.6952, 0.3992]], "relaxed_in": "r²SCAN0", "starting_structure": "a calculated one from the Materials Project"}, "values": {"lowest_optical_vibration_at_Γ_in_cm⁻¹": 98, "highest_vibration_at_Γ_without_the_longitudinal_shift_in_cm⁻¹": 1408}, "notes_on_the_results": {"notes": ["Optical vibrations at Γ in cm⁻¹, each with the element that has the largest share of its kinetic energy: 98 (×3, 99% O), 103 (×2, 83% O), 117 (74% O), 121 (×3, 83% O), 149 (×3, 91% O), 193 (70% O), 214 (×3, 73% O), 236 (×3, 94% O), 250 (×2, 85% O), 261 (92% O), 262 (×2, 65% O), 280 (×3, 80% O), 283 (×3, 89% O), 342 (×3, 60% O), 381 (×3, 82% O), 393 (×3, 55% O), 403 (×3, 82% O), 404 (97% O), 412 (×2, 92% O), 422 (×2, 61% O), 431 (×3, 90% O), 450 (×3, 87% O), 457 (×3, 80% O), 459 (×2, 90% O), 460 (×3, 59% O), 465 (50% O), 470 (×3, 63% O), 570 (×2, 59% O), 590 (×3, 70% O), 600 (×3, 51% O), 633 (53% Si), 654 (×3, 50% Si), 680 (×3, 41% Si), 695 (×2, 40% Si), 717 (×3, 41% O), 731 (80% P), 751 (×3, 72% P), 1099 (×3, 81% O), 1101 (82% O), 1183 (×2, 64% O), 1186 (×3, 63% O), 1234 (×3, 88% O), 1243 (×3, 66% O), 1247 (×2, 65% O), 1249 (×3, 95% O), 1251 (96% O), 1261 (×3, 66% O), 1302 (91% O), 1408 (×3, 70% O). In a polar crystal these are the transverse frequencies.", "Each element's frequency in cm⁻¹, if one of its atoms moved in every primitive cell, all in step, with the other atoms held, as a root mean square over sites and directions: Si 552, P 797 and O 708. The root mean square of all the frequencies at Γ, with the three acoustic ones as zero, is 713 cm⁻¹."]}, "run_times": {"this_calculation": ["Our DFT code, r²SCAN0 DFPT Γ-point phonons with their ground state (40 atoms, 3×3×3 k-mesh): 20 min on 32 vCPUs (AMD EPYC)."]}}